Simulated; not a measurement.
{"formula": "Ca2Rh4Ga3Sn", "space_group": "P-4m2", "property": "plasma frequency and Fermi velocity", "method": {"name": "r²SCAN", "program": "The DFT code and BoltzTraP2 26.3.1", "known_error": "In our tests on 28 metals, its plasma frequencies missed the measured ones by 13% in the median and were mostly too high, most of all in the magnets Fe and FeSn, at 1.7 and 2.6 times the measured."}, "notes": ["BoltzTraP2 interpolated the bands from 660 irreducible k-points. The sums over the Fermi surface are at 300 K, without spin–orbit coupling. The plasma frequency is Drude's, unscreened. All electrons are taken to have one mean free path λ, which isn't calculated. Correlations that make electrons heavier are left out."], "values": {"plasma_frequency_eV": 3.97, "rms_fermi_velocity_1e5_m_per_s": 4.96, "resistivity_times_mean_free_path_1e-16_ohm_m2": 16.7, "lowest_plasma_frequency_eV": 3.13, "highest_plasma_frequency_eV": 4.33, "resistivity_times_mean_free_path_along_best_axis_1e-16_ohm_m2": 14.2, "resistivity_times_mean_free_path_along_worst_axis_1e-16_ohm_m2": 25.9}, "structure": {"cell": {"a": 4.342, "c": 10.012}, "sites": [["Ca", "2g", 0, 0.5, 0.2288], ["Rh", "1a", 0, 0, 0], ["Rh", "1b", 0.5, 0.5, 0], ["Rh", "2g", 0, 0.5, 0.637], ["Ga", "1c", 0.5, 0.5, 0.5], ["Ga", "2g", 0, 0.5, 0.8829], ["Sn", "1d", 0, 0, 0.5]], "relaxed_in": "r²SCAN", "starting_structure": "a calculated one from the Alexandria database"}, "ground_state": {"method": "r²SCAN", "program": "dft", "energy_above_hull_meV_per_atom": 40, "magnetic_order": "none"}, "notes_on_the_results": {"notes": ["The plasma frequency is 4.33 eV in the ab plane and 3.13 along c, with a root mean square of 3.97. On their own k-mesh, these sums have 0.46 states per eV and atom at the Fermi level.", "The resistivity times λ is 14.2 × 10⁻¹⁶ Ω m² in the ab plane and 25.9 along c, with a harmonic mean of 16.7."]}, "run_times": {"this_property": ["r²SCAN single point with band energies (10 atoms, 256 k-points, bands at 50 k-points): 27 s on 4 vCPUs (AMD EPYC).", "r²SCAN single point with band energies, 6 runs (10 atoms, 256 k-points): from 18 s (bands at 126 k-points) to 34 s (bands at 320 k-points) on 16 vCPUs (AMD EPYC), summing to 2.7 min.", "BoltzTraP2, band interpolation and Boltzmann transport, 4 runs (10 atoms, 8 bands): from 5 s (50 irreducible k-points) to 8 s (660 irreducible k-points) on 4 vCPUs (AMD EPYC), summing to 24 s.", "Together these used 47 vCPU-minutes."]}}